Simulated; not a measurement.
{"formula": "FrPaAs2", "space_group": "R-3m", "property": "band gap", "method": {"name": "HSE06, without phonons or spin–orbit coupling, but for the values that name the coupling", "program": "dft", "known_error": "In our three tests on gaps that end in an empty f level, HSE06 without spin–orbit coupling lay 0 to 1.1 eV above the measured optical gap."}, "notes": ["HSE06's band edges were sought on its k-mesh, at points where the ground state's bands lie at or near their edges, and where its own levels pointed to a narrower gap. So a place that symmetry doesn't fix is usually taken from those bands, and is only rough.", "The change that spin–orbit coupling makes to the gap is from HSE06 made self-consistent with it.", "Coordinates of k are in the reciprocal axes of the conventional cell.", "The remaining notes are on the crystal's structure and ground state.", "Nearly all the compounds of Fr from which the hull is built are copies of like elements' compounds, so a missing competing phase is likelier than usual.", "Few compounds of Pa have been made, so a missing competing phase is likelier than usual."], "structure": {"cell": {"a": 4.279, "c": 25.367}, "sites": [["Fr", "3a", 0, 0, 0], ["Pa", "3b", 0, 0, 0.5], ["As", "6c", 0, 0, 0.2228]], "relaxed_in": "r²SCAN+rVV10", "starting_structure": "a guess, made by putting other elements into another crystal's structure, with its cell estimated from like compounds, by learned potentials and a fit to DFT's volumes"}, "values": {"band_gap_eV": 1.8, "gap_type": "indirect", "valence_top_at": "near k = (0.25, 0.08, 1)", "conduction_bottom_at": "near k = (0.37, 0, 1.5)", "least_direct_gap_eV": 1.87, "least_direct_gap_at": "near k = (0.29, 0, 1.02)", "band_gap_with_spin_orbit_eV": 1.77, "least_direct_gap_with_spin_orbit_eV": 1.85}, "ground_state": {"method": "r²SCAN+rVV10", "program": "dft", "energy_above_hull_meV_per_atom": 0, "band_gap_eV": 1.24, "band_gap_with_spin_orbit_eV": 1.16, "magnetic_order": "none"}, "notes_on_the_results": {"notes": ["At their nearest, the two edges' k-points lie 0.23 Å⁻¹ apart."]}, "run_times": {"this_property": ["HSE06 single point with band energies, 2 runs (4 atoms): 36 s (32 k-points, bands at 3 k-points) and 3.3 min (128 k-points, bands at 5 k-points) on 16 vCPUs (Intel Xeon).", "HSE06+SOC single point with band energies (4 atoms, 32 k-points, bands at 3 k-points): 1.7 min on 32 vCPUs (AMD EPYC).", "Together these used 1.9 vCPU-hours."]}}